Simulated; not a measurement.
{"formula": "LaOBr", "space_group": "P4/nmm", "property": "relaxed structure and ground state", "method": {"name": "r²SCAN0", "program": "dft", "in_general": "The crystal is relaxed with density functional theory in a plane-wave PAW code, using r²SCAN0, a hybrid of r²SCAN with a quarter of exact exchange, with spin. DFT starts from a learned potential's guess (PET-MAD or PET-OMat) where that lies near the starting structure, and from the starting structure too where the guess goes far. A few collinear magnetic orders are tried wherever a moment survives, and the relaxation keeps the starting symmetry unless such an order lowers it. All this is at 0 K, for perfectly ordered crystals, without zero-point energy, spin–orbit coupling, a Hubbard U or long-range dispersion forces. Here r²SCAN relaxes each crystal first and searches its magnetic orders. r²SCAN0 then relaxes it again on a coarser k-mesh, and its energy is corrected to the usual mesh by the change that r²SCAN shows between the two. In HSE06, where we tested it, that leaves an error of about 2 meV per atom in an insulator, and up to 20 in a metal. Where both functionals give a crystal no moments and a gap of over 0.15 eV, and r²SCAN shows that the coarser mesh displaces its structure, that is corrected in the same way."}, "values": {"volume_Å3_per_atom": 21.69, "density_g_per_cm3": 5.99, "formation_energy_eV_per_atom": -3.406, "band_gap_eV": 6.38, "least_direct_gap_eV": 6.38, "magnetic_order": "none"}, "structure": {"origin_choice": 2, "cell": {"a": 4.13, "c": 7.63}, "sites": [["La", "2c", 0.25, 0.25, 0.1566], ["O", "2a", 0.75, 0.25, 0], ["Br", "2c", 0.25, 0.25, 0.6425]], "relaxed_in": "r²SCAN0", "starting_structure": "a measured one from the Crystallography Open Database", "before_relaxation": {"space_group": "P4/nmm", "origin_choice": 2, "cell": {"a": 4.159, "c": 7.392}, "sites": [["La", "2c", 0.25, 0.25, 0.1622], ["O", "2a", 0.75, 0.25, 0], ["Br", "2c", 0.25, 0.25, 0.6349]]}}, "measured": ["Measured at an unlisted temperature: a = 4.159 Å and c = 7.392 Å (Haeuseler and Jung, Materials Research Bulletin 21, 1291, 1986; COD 1530049). The relaxed volume is 1.8% larger. In the measured cell, the relaxed fractional coordinates put every atom within 0.06 Å of its measured place."], "notes_on_the_results": {"notes": ["Relaxed LaOBr: space group P4/nmm, 6 atoms in the primitive cell, 21.69 Å³ per atom, 5.99 g/cm³", "Neighbours: La has 4 O at 2.39 Å and 5 Br (4 at 3.30 and 1 at 3.71 Å) [1 more Br at 3.92 Å]. O has 4 La at 2.39 Å. Br has 5 La (4 at 3.30 and 1 at 3.71 Å). The shortest La–La distance is 3.77 Å.", "The strongest bonds, judged by their lengths, form a three-dimensional network, which would be layers without the La–Br bonds of 3.71 Å or more.", "Formation energy: −3.406 eV per atom, from double hcp La (space group P6_3/mmc), O₂ molecules and solid Br₂ (space group Cmce).", "Magnetism: no moments.", "r²SCAN had relaxed the crystal to 21.87 Å³ per atom.", "Band gap (r²SCAN0): 6.38 eV, direct, at Γ. On this structure r²SCAN's gap is 4.31 eV, and direct."]}, "run_times": {"this_calculation": ["r²SCAN single point, 4 runs (6 atoms): from 6 s (32 k-points) to 9 s (294 k-points) on 4 vCPUs, summing to 31 s.", "r²SCAN relaxation (6 atoms, 64 k-points, 6 steps): 6 s on 4 vCPUs (AMD EPYC).", "r²SCAN0 relaxation (6 atoms, 32 k-points, 5 steps): 27 s on 16 vCPUs (AMD EPYC 7R32).", "r²SCAN single point with band energies, 2 runs (6 atoms, 64 k-points): 3 s (bands at 7 k-points) and 8 s (bands at 63 k-points) on 4 vCPUs (Intel Xeon).", "r²SCAN0 single point with band energies (6 atoms, 75 k-points, bands at 1 k-point): 12 s on 16 vCPUs (Intel Xeon).", "Together these used 14 vCPU-minutes."]}}